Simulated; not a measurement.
{"formula": "SrYSn6", "space_group": "P4/mmm", "property": "Mössbauer parameters", "of": {"nucleus": "119Sn"}, "method": {"name": "r²SCAN", "program": "dft", "known_error": "In our tests its isomer shifts missed 27 measured ones by 0.12 mm/s on average, and its splittings were typically a quarter off, and too large for tin(II)."}, "notes": ["The parameters are for atoms at rest. Velocities are for the γ ray of 23.87 keV. The splitting has the sign of eQVzz, for the excited level's tabulated quadrupole moment Q of −132 mb (Stone, IAEA, INDC(NDS)-0833, 2021). A site's number counts its element's sites in the structure's order.", "The isomer shift is against CaSnO₃ or SnO₂, from the density at the nucleus by a straight line that is fitted to the measured shifts of 27 sites. How well it ranks similar crystals hasn't been tested.", "Spin–orbit coupling is left out, which can move the gradients at and beside Sn. In our tests it moved some heavy elements' by next to nothing, and Bi's in Bi₂Se₃ by over half.", "The remaining notes are on the crystal's structure and ground state.", "r²SCAN puts grey tin, the reference for Sn, about 0.1 eV per atom too far below white tin, the metal (against the real difference in Mehl et al., arXiv:2010.07168). So a metal's formation energy can be about 0.1 eV too high for each Sn atom, as our fit to measured intermetallics also finds, with a wide scatter. That changes its energy above the hull only where elemental Sn is a competing phase."], "values": {"sites": {"Sn1": {"isomer_shift_mm_per_s": 2.61, "quadrupole_splitting_mm_per_s": -1.33, "Vzz_1e21_V_per_m2": 16.0, "asymmetry": 0, "Vzz_axis": "along c"}, "Sn2": {"isomer_shift_mm_per_s": 2.46, "quadrupole_splitting_mm_per_s": -1.07, "Vzz_1e21_V_per_m2": 12.9, "asymmetry": 0, "Vzz_axis": "along c"}, "Sn3": {"isomer_shift_mm_per_s": 2.54, "quadrupole_splitting_mm_per_s": -1.29, "Vzz_1e21_V_per_m2": 15.6, "asymmetry": 0.01, "Vzz_axis": "at right angles to c"}}, "mean_isomer_shift_mm_per_s": 2.54}, "structure": {"cell": {"a": 4.788, "c": 9.436}, "sites": [["Sr", "1a", 0, 0, 0], ["Y", "1b", 0, 0, 0.5], ["Sn", "1c", 0.5, 0.5, 0], ["Sn", "1d", 0.5, 0.5, 0.5], ["Sn", "4i", 0, 0.5, 0.2574]], "relaxed_in": "r²SCAN", "starting_structure": "a calculated one from the Alexandria database"}, "ground_state": {"method": "r²SCAN", "program": "dft", "energy_above_hull_meV_per_atom": 72, "magnetic_order": "none"}, "notes_on_the_results": {"notes": ["By Löwdin's projections, Sn1's valence shell holds 1.51 s and 2.46 p electrons, of which the p orbital along the axis of Vzz holds 0.69 electrons, and the two across it 0.88 each on average; Sn2's valence shell holds 1.54 s and 2.54 p electrons, of which the p orbital along the axis of Vzz holds 0.73 electrons, and the two across it 0.90 each on average; Sn3's valence shell holds 1.52 s and 2.51 p electrons, of which the p orbital along the axis of Vzz holds 0.71 electrons, and the two across it 0.90 each on average. These counts move charge from anions to cations, so they compare only between sites with like neighbours, and to about 0.03 electron. In our tests an imbalance of under 0.2 electron followed the gradient poorly. In a few test crystals an s electron was worth about +3.6 mm/s of shift, and a p electron −0.4."]}, "run_times": {"this_property": ["r²SCAN single point with electric field gradients (8 atoms, 1,728 k-points): 7 s on 16 vCPUs (AMD EPYC).", "r²SCAN single point with electric field gradients (8 atoms, 968 k-points): 25 s on 4 vCPUs (AMD EPYC).", "r²SCAN single point (8 atoms, 432 k-points): 25 s on 4 vCPUs (AMD EPYC).", "Together these used 5.2 vCPU-minutes."]}}